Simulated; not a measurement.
{"material": "amorphous Sn₅₄Ge₃₀Ga₁₆ oxide", "family": "amorphous oxide semiconductors", "design": {"base": "Sn", "second": "Ge", "second_percent": 30, "third": "Ga", "third_percent": 16, "fourth": null, "fourth_percent": 0}, "nominal_atomic_percent": {"Ga": 5.48, "Ge": 10.27, "O": 65.75, "Sn": 18.49}, "method": "One cell of this glass, which learned potentials quenched from the melt and DFT then relaxed. One cell's values scatter about the glass's. Springs kept the hot anions from pairing. So fast a quench leaves more disorder than a real glass has, and the composition may really crystallise or unmix. VASP then calculated the cells in r²SCAN+rVV10 at one k-point, without spin. A cell counts as relaxed if no force is over 0.15 eV/Å. A learned potential proposes how the ions follow a strain or a field, and directions in which it slides are pinned. That can leave one cell's modulus a fifth too high. The moduli are Voigt's averages, an upper bound. Neighbours are counted within 1.32 times the cation's usual distance to its three nearest anions, and their means are over the cations. The mean bond length averages each kind of bond's median. The formation energy is from the elements' crystals and molecules, whose runs had their own cutoff and k-meshes, with no correction. The electrons' responses are plain r²SCAN's. The spectrum is of independent electrons on a finer mesh, with the empty bands raised by HSE06's shift. Tauc's line is fitted where α is 30,000 to 200,000 per cm, and no gap is given where it ends well below the cells' lowest transitions. The index is at 633 nm, from ε∞ in a finite field, with that spectrum's dispersion.", "check_against_measurements": {"summary": "Against measurements on dense films and bulk glasses of oxides and oxynitrides, this method's mean error, and its root-mean-square error in a change, were: density 1% low and 5% (45 cases); Young's modulus 18% low and 21% (29 cases); index 1% high and 3% (34 cases); dielectric constant κ 3% low and 37% (76 cases); Tauc gap 13% low and 23% (31 cases, and 1 with no value). Over amorphous materials of all sorts, they were 1% high and 2% for 50 bond lengths, and 1% high and 13% for 53 coordination numbers. No formation energy or thermal conductivity was compared.", "properties": {"density": {"bar": "met", "least_change_taken_as_resolved": "12%"}, "Young's modulus": {"bar": "missed, with an error in a change of 21% (23% among films), against a bar of 11% and 64% for predicting no change", "least_change_taken_as_resolved": "26%"}, "refractive index": {"bar": "missed, with an error in a change of 4.1% among films, against a bar of 3.5% and 19% for predicting no change", "least_change_taken_as_resolved": "7%"}, "dielectric constant κ": {"bar": "missed, with an error in a change of 37% (45% among films), against a bar of 15% and 90% for predicting no change", "least_change_taken_as_resolved": "57%"}, "mean bond length": {"bar": "missed, with an error in a change of 2.7% among films, against a bar of 2% and 22% for predicting no change", "least_change_taken_as_resolved": "4%"}, "mean coordination number": {"bar": "missed, with an error in a change of 13% (15% among films), against a bar of 10% and 69% for predicting no change", "least_change_taken_as_resolved": "17%"}}}, "atoms_in_the_cell": {"Ga": 6, "Ge": 10, "O": 65, "Sn": 18}, "density_g_per_cm3": 6.104, "mean_coordination": 5.441, "mean_bond_length_angstrom": 1.977, "formation_energy_ev_per_atom": -1.795, "failures": ["It gave no elastic constants."], "structure_from_the_learned_potential": {"cubic_cell_side_angstrom": 10.57, "positions_angstrom": {"Ga": [[5.34, 7.039, 6.037], [9.376, 7.615, 9.293], [0.18, 8.698, 1.547], [9.718, 0.744, 2.504], [1.721, 7.397, 7.243], [3.512, 1.081, 4.087]], "Ge": [[3.623, 7.511, 2.221], [3.464, 9.223, 5.923], [5.121, 1.14, 1.01], [0.868, 2.798, 4.605], [3.893, 10.258, 8.713], [6.925, 4.979, 9.247], [2.146, 4.373, 8.723], [0.836, 9.928, 8.79], [5.769, 9.475, 3.699], [6.848, 8.619, 8.597]], "O": [[3.373, 7.499, 6.334], [5.459, 5.085, 2.815], [6.052, 7.871, 10.237], [7.581, 1.631, 5.879], [8.297, 5.947, 9.812], [9.629, 8.744, 5.682], [7.843, 6.907, 1.976], [0.564, 5.416, 2.151], [0.654, 3.566, 8.392], [5.147, 8.735, 5.25], [5.611, 7.471, 7.831], [3.616, 0.999, 2.235], [6.736, 4.431, 7.57], [2.01, 1.547, 4.968], [8.148, 1.641, 3.007], [7.05, 6.742, 5.226], [0.847, 10.439, 2.49], [2.438, 6.145, 8.517], [2.931, 6.508, 3.542], [5.418, 2.005, 7.846], [10.192, 2.845, 5.752], [5.888, 2.441, 2.214], [4.601, 2.879, 4.865], [0.514, 8.009, 3.331], [5.232, 8.012, 2.753], [4.092, 10.474, 6.947], [3.161, 3.854, 2.302], [10.192, 3.981, 0.236], [0.368, 8.234, 8.387], [8.206, 7.599, 7.813], [5.125, 5.255, 9.451], [0.629, 6.642, 5.954], [0.775, 9.731, 0.013], [1.63, 9.304, 6.427], [7.627, 10.086, 7.464], [7.258, 3.945, 4.865], [0.373, 2.609, 2.914], [6.771, 3.965, 0.103], [8.193, 9.019, 9.865], [5.728, 10.052, 8.903], [2.53, 8.646, 1.533], [3.186, 8.614, 8.924], [4.426, 2.513, 0.097], [1.402, 1.908, 0.336], [5.298, 0.543, 4.309], [6.769, 1.202, 0.018], [7.452, 9.473, 4.104], [6.066, 10.194, 1.908], [8.298, 4.327, 2.237], [8.471, 2.551, 8.47], [9.326, 5.905, 4.26], [9.959, 0.418, 4.49], [9.352, 1.544, 0.689], [4.024, 0.009, 10.56], [10.164, 0.53, 8.468], [4.7, 5.301, 5.736], [1.8, 4.373, 4.62], [3.135, 3.604, 7.538], [3.956, 6.398, 0.858], [2.239, 0.414, 8.749], [10.215, 7.277, 0.38], [2.548, 4.388, 10.445], [9.181, 5.219, 7.15], [9.069, 9.543, 1.866], [2.919, 9.761, 4.285]], "Sn": [[4.258, 7.075, 9.471], [4.939, 3.616, 6.883], [7.754, 2.598, 1.239], [6.551, 2.168, 4.152], [8.527, 3.5, 6.536], [8.402, 10.317, 5.617], [7.334, 8.741, 1.144], [7.35, 5.597, 3.559], [9.322, 5.617, 1.077], [0.808, 6.125, 4.015], [2.249, 0.155, 0.991], [4.564, 4.324, 0.815], [9.02, 6.852, 6.06], [1.317, 3.645, 1.393], [3.825, 4.67, 4.018], [10.332, 2.227, 9.566], [6.983, 1.12, 8.552], [0.807, 9.591, 4.575]]}}, "structure_relaxed_by_dft": {"cubic_cell_side_angstrom": 10.554, "positions_angstrom": {"Ga": [[5.327, 7.025, 6.028], [9.361, 7.603, 9.278], [0.199, 8.683, 1.542], [9.71, 0.75, 2.489], [1.727, 7.38, 7.237], [3.517, 1.089, 4.099]], "Ge": [[3.618, 7.502, 2.223], [3.472, 9.217, 5.921], [5.107, 1.141, 1.016], [0.851, 2.774, 4.609], [3.891, 10.279, 8.689], [6.907, 4.976, 9.228], [2.133, 4.367, 8.714], [0.845, 9.917, 8.734], [5.771, 9.456, 3.706], [6.841, 8.608, 8.575]], "O": [[3.365, 7.479, 6.296], [5.446, 5.069, 2.817], [6.047, 7.857, 10.228], [7.566, 1.635, 5.882], [8.297, 5.923, 9.792], [9.63, 8.737, 5.677], [7.831, 6.898, 1.966], [0.558, 5.399, 2.155], [0.634, 3.568, 8.377], [5.165, 8.741, 5.268], [5.594, 7.459, 7.821], [3.608, 0.996, 2.238], [6.724, 4.403, 7.551], [1.994, 1.519, 4.978], [8.129, 1.633, 3.001], [7.037, 6.729, 5.22], [0.859, 10.424, 2.487], [2.449, 6.141, 8.511], [2.92, 6.486, 3.532], [5.398, 1.996, 7.859], [10.16, 2.843, 5.755], [5.872, 2.445, 2.213], [4.573, 2.859, 4.865], [0.536, 7.997, 3.336], [5.227, 7.973, 2.789], [4.093, 10.495, 6.92], [3.157, 3.829, 2.306], [10.164, 3.967, 0.238], [0.365, 8.21, 8.369], [8.185, 7.576, 7.798], [5.103, 5.239, 9.407], [0.631, 6.628, 5.948], [0.774, 9.728, 10.54], [1.631, 9.306, 6.439], [7.615, 10.068, 7.445], [7.239, 3.943, 4.852], [0.371, 2.587, 2.908], [6.751, 3.978, 0.116], [8.187, 9.026, 9.846], [5.719, 10.038, 8.889], [2.529, 8.636, 1.515], [3.188, 8.619, 8.886], [4.41, 2.516, 0.09], [1.399, 1.904, 0.331], [5.306, 0.545, 4.307], [6.756, 1.202, 0.025], [7.461, 9.453, 4.106], [6.043, 10.161, 1.911], [8.288, 4.317, 2.241], [8.456, 2.551, 8.467], [9.311, 5.894, 4.25], [9.958, 0.438, 4.493], [9.331, 1.533, 0.676], [4.018, 0.014, 10.539], [10.15, 0.538, 8.405], [4.681, 5.282, 5.735], [1.79, 4.35, 4.615], [3.11, 3.6, 7.514], [3.96, 6.391, 0.855], [2.235, 0.446, 8.721], [10.21, 7.262, 0.382], [2.538, 4.384, 10.44], [9.175, 5.216, 7.133], [9.064, 9.528, 1.865], [2.923, 9.736, 4.275]], "Sn": [[4.249, 7.074, 9.456], [4.917, 3.597, 6.882], [7.74, 2.599, 1.236], [6.544, 2.168, 4.148], [8.5, 3.499, 6.536], [8.406, 10.31, 5.612], [7.329, 8.736, 1.14], [7.333, 5.596, 3.55], [9.311, 5.606, 1.075], [0.806, 6.109, 4.015], [2.245, 0.159, 0.98], [4.562, 4.32, 0.824], [9.01, 6.849, 6.049], [1.314, 3.635, 1.394], [3.813, 4.655, 4.017], [10.316, 2.214, 9.543], [6.98, 1.114, 8.544], [0.821, 9.59, 4.572]]}}, "run_times": ["melt and quench on the learned potential PET-MAD-S 1.6 (with VASP's single points, to correct its pressure), 6 runs (99 to 102 atoms): 3,199 to 4,504 s each on 16 vCPUs (AMD EPYC, Intel Xeon).", "r²SCAN+rVV10 relaxation in VASP, 6 runs (99 to 102 atoms): 562 to 4,327 s each on 16 vCPUs (AMD EPYC, Intel Xeon).", "r²SCAN response to a field in VASP, 4 runs (99 to 102 atoms): 1,614 to 3,247 s each on 16 vCPUs (AMD EPYC).", "r²SCAN+rVV10 force constants in VASP, 4 runs (99 to 102 atoms): 1,194 to 3,440 s each on 16 vCPUs (AMD EPYC).", "r²SCAN+rVV10 elastic constants in VASP, 5 runs (99 to 102 atoms): 2,312 to 3,900 s each on 16 vCPUs (AMD EPYC).", "HSE06 levels in VASP, 4 runs (99 to 102 atoms): 378 to 549 s each on 16 vCPUs (AMD EPYC).", "r²SCAN optical spectrum in VASP, 4 runs (99 to 102 atoms): 2,047 to 3,825 s each on 16 vCPUs (AMD EPYC).", "r²SCAN+rVV10 elastic constants in VASP, with no result: 4,092 s on 16 vCPUs (AMD EPYC).", "r²SCAN response to a field in VASP (again, by damped steps, as the Born charges had missed their sum rule) (100 atoms): 6,148 s on 16 vCPUs (AMD EPYC)."]}